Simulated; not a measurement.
{"formula": "MgCu2Zn9", "space_group": "P6/mmm", "property": "Bader charges", "method": {"name": "r²SCAN, with Bader's analysis of the density", "program": "our DFT code", "known_error": "In our tests on over 100 crystals, our DFT code's and VASP's mean charges of an element differed by 0.01 e in the median, and by about 0.3 e at most, in perchlorates, where our DFT code's match a calculation with all the electrons."}, "notes": ["Sites are numbered by element in the order of the structure's list, and are given only where an element's atoms differ by 0.05 e or more.", "A Bader charge is not an oxidation state: in a salt it's usually smaller, and in an alloy it also counts how the atoms share the space.", "Our own script averages the atoms' charges, and gives any maximum of the density on a bond between two like atoms of a non-metal or metalloid to those atoms.", "Electrons between the atoms, as in an electride, count as an atom's unless the density has a maximum there."], "structure": {"cell": {"a": 8.36, "c": 2.835}, "sites": [["Mg", "1a", 0, 0, 0], ["Cu", "2c", "1/3", "2/3", 0], ["Zn", "3f", 0.5, 0, 0], ["Zn", "6m", 0.1816, 0.3632, 0.5]], "relaxed_in": "r²SCAN", "starting_structure": "a calculated one from the Alexandria database"}, "values": {"mean_charges_e": {"Mg": 1.56, "Cu": -0.29, "Zn": -0.11}, "charges_of_unlike_sites_e": {"Zn1": 0.07, "Zn2": -0.2}, "mean_basin_volumes_Å3": {"Mg": 6.4, "Cu": 13.3, "Zn": 15.4}}, "ground_state": {"method": "r²SCAN", "program": "our DFT code", "energy_above_hull_meV_per_atom": 55, "magnetic_order": "none"}, "run_times": {"this_property": ["Our DFT code, r²SCAN single point with Bader charges (12 atoms, 648 k-points): 37 s on 4 vCPUs (AMD EPYC)."]}}